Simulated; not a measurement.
{"formula": "CoIrPt", "space_group": "I4mm", "property": "optical response and colour of a metal", "method": {"name": "r²SCAN", "program": "dft", "known_error": "In our tests on 21 metals, its reflectance near 633 nm missed the measured one by 4 percentage points in the median, but by 19 to 28 in copper, TiN and AuAl₂, and in an earlier test by 38 in VN."}, "notes": ["The spectrum is that of independent particles, without local fields or spin–orbit coupling. The free electrons' damping isn't calculated, but taken as 0.1 eV. The transitions between bands are smeared by 0.1 eV, and their lifetimes, which would smooth peaks and dips, are left out.", "A reflectance is a flat surface's at normal incidence, and the colour is that of its mirror reflection in daylight. They and ε are means over polarisations. The film is free-standing and has that mean ε, and the sunlight is AM1.5G. The sphere is far smaller than the wavelength, and a value for a range is a mean over photon energy.", "These are the figures of the magnetic order that is given, and can change much with that order. The plasma energy and colour can be far off if the moments are false.", "The lowest plasmon is taken as the first energy at which ε₁ rises through zero with an ε₂ under 2, or under 5 if that zero is sharp.", "The remaining notes are on the crystal's structure and ground state.", "r²SCAN puts the magnetic metals Cr, Fe and Co too low in energy beside many of their compounds, so one that has been made can seem unstable, most of all where that element is among its competing phases.", "r²SCAN can give a metal moments that are too large, or that the real one lacks, and can choose the wrong order."], "values": {"unscreened_plasma_energy_of_free_electrons_eV": 6.08, "least_unscreened_plasma_energy_over_polarisations_eV": 3.54, "polarisation_of_plasmon_and_onset": "across c", "lowest_plasmon_eV": null, "interband_onset_eV": null, "reflectance_percent": {"450 nm": 73, "550 nm": 73, "633 nm": 74, "650 nm": 74}, "permittivity_at_633_nm": {"ε1": -21, "ε2": 32}, "interband_ε2": {"0.5 eV": 166, "0.75 eV": 101, "1 eV": 73, "1.25 eV": 56, "1.5 eV": 44, "2 eV": 30, "3 eV": 14, "5 eV": 6.3}, "plasmonic_quality_−ε1/ε2_at_633_nm": 0.66, "colour_CIELAB": {"L*": 88, "a*": 1, "b*": 0, "C*": 1}, "sunlight_absorbed_by_an_opaque_piece_percent": 24, "daylight_through_a_10_nm_film_percent": 13, "width_of_hyperbolic_range_eV": 0.0, "absorption_of_a_small_sphere_in_water_um2_per_um3": {"400 to 700 nm": 8.9, "700 to 1350 nm": 2.2}, "mean_interband_ε2_from_800_to_2500_nm": 79}, "structure": {"cell": {"a": 2.699, "c": 11.178}, "sites": [["Co", "2a", 0, 0, 0], ["Ir", "2a", 0, 0, 0.3465], ["Pt", "2a", 0, 0, 0.665]], "relaxed_in": "r²SCAN", "starting_structure": "a calculated one from the Alexandria database"}, "ground_state": {"method": "r²SCAN", "program": "dft", "energy_above_hull_meV_per_atom": 103, "magnetic_order": "antiferromagnetic"}, "notes_on_the_results": {"notes": ["The free electrons' plasma energy is 6.08 eV (7.0 across c and 3.5 along c). The plasmon is given for light polarised across c, where the crystal conducts best. That polarisation's ε₁ first rises through zero at 8.05 eV, but with an ε₂ of 3.9 that is too damped to count as a plasmon. With such a loss a zero counts only if its width is under a fifth of its energy, and this one's width is 5.28 eV. That polarisation has no plasmon up to 24 eV.", "For light polarised across c, the ε₂ of the transitions between bands is already over 1 at 0.3 eV, the lowest energy that is looked at, so no onset is given.", "At 633 nm, depending on the polarisation, it reflects 77% across c and 68% along c, a contrast of 8 points by the unrounded values.", "The absorption of a small sphere of it in water has no strong, clear peak between 0.5 and 5 eV, but rises to 83 μm² per μm³ by 5 eV. The sphere's plasmon needs ε₁ near −3.5 and a small ε₂.", "From 7.30 eV to 7.54 eV, ε₁ is negative for one polarisation and positive for another, and that is the widest of several such stretches. But to count as hyperbolic it has to be larger in size than ε₂ in both, and no such range is 0.05 eV wide. Within that stretch it comes nearest at 7.40 eV, where ε is −0.19 + 4.1i across c and 0.13 + 4.4i along c."]}, "run_times": {"this_property": ["r²SCAN single point with independent-particle optics (6 atoms, 2,700 k-points, 111 bands, k·p interpolation between the k-points, spin-polarised): 3.1 min on 16 vCPUs (Intel Xeon)."]}}